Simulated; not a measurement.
{"formula": "AsI3", "space_group": "R-3", "property": "the band gap as a Kohn–Sham gap plus an explicit derivative discontinuity", "method": {"name": "the GLLB-SC potential, starting from the crystal as relaxed in r²SCAN+rVV10", "program": "GPAW 26.7.0", "run_in": "GLLB-SC", "in_general": "Kuisma and colleagues' potential (2010) models exact exchange, and jumps when an electron is added. It runs self-consistently on the ground state's structure, in any antiferromagnetic order, without spin–orbit coupling. Against measured gaps (Tran and Blaha's list, 2017), at measured cells, ours err by 0.35 eV without bias for 29 common s–p semiconductors. They average 0.8 eV too high for 19 wide-gap insulators, and 0.9 too low for four copper(I) compounds. GPAW gives the levels and the discontinuity, and our own scripts find the band edges. Any check in JDFTx uses pseudopotentials from an atomic solver of our own, since it can't read GPAW's files."}, "values": {"band_gap_in_GLLB-SC_in_eV": 3.28, "excess_of_the_least_direct_gap_over_the_band_gap_in_GLLB-SC_in_eV": 0.06}, "structure": {"cell": {"a": 7.156, "c": 20.419}, "sites": [["As", "6c", 0, 0, 0.1824], ["I", "18f", 0.0055, 0.3251, 0.7495]], "relaxed_in": "r²SCAN+rVV10", "starting_structure": "a measured one from the Crystallography Open Database"}, "notes_on_the_results": {"notes": ["Band gap in GLLB-SC, by GPAW, on the structure that r²SCAN+rVV10 gave: 3.28 eV, indirect, from a point near k = (0.18, −0.1, 0.72) to a point near k = (0, 0, 0.67). At their nearest, the two edges' k-points lie 0.16 Å⁻¹ apart. The least direct gap is 3.34 eV, at a point near k = (0.02, −0.01, 0.83). Here k is in the reciprocal axes of the conventional cell.", "The Kohn–Sham levels lie 2.31 eV apart, and the derivative discontinuity raises the empty ones by 0.97 eV.", "Band gap in r²SCAN+rVV10 itself, by our DFT code in the ground state: 2.33 eV, indirect, from a point near k = (0.19, −0.11, 0.67) to a point near k = (0.24, −0.1, 0.24)."]}, "run_times": {"this_calculation": ["GPAW, GLLB-SC ground state and band-edge search (8 atoms, 50 k-points): 4.5 min on 16 vCPUs (AMD EPYC)."]}}